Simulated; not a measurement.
{"formula": "RbGeVSe3", "space_group": "P2_1/m", "property": "orbital make-up of the electronic states", "method": {"name": "r²SCAN+rVV10, with Löwdin's projections of the states", "program": "our DFT code", "known_error": "In our tests on 61 crystals, our DFT code and VASP agreed within 0.05 eV on a centre and 1 point on a share nine times in ten, but another choice of orbitals often changes a share by 10 to 60% of itself, and typically moves a centre by 0.1 eV, or by 0.3 for an early metal's d and 0.7 for a metal's p."}, "notes": ["Our DFT code projects the states on free atoms' orbitals, made orthogonal by Löwdin's method, and our own script averages over energy, so counts and shares are approximate.", "A shell's centre is the mean energy of the middle 80% of its filled states, over all its element's atoms, and its marks are the means around their 10% and 90% points. Its count includes its share of the bonds, so a formally empty shell has one too.", "Energies are from the valence-band top, and states are counted down to −17 eV. A shell may have gaps between its marks, so its centre is a mean and needn't be a level. Weight in a distant band can pull a mark far out, and the centre too.", "The shares of the highest filled and the lowest empty state are means over any states that are degenerate with them. Those within 0.3 eV can differ, since a flatter band nearby can outweigh that state.", "The rest of the states lies in shells that aren't named, such as most elements' outer s, or in no orbital, as between the atoms. Most metals' empty p shells aren't projected on, so their neighbours' counts and shares take in part of that weight.", "These states are calculated without spin–orbit coupling, which would split Rb 4p and Se 4p.", "The remaining notes are on the crystal's structure and ground state.", "r²SCAN+rVV10 can choose the wrong magnetic order, or give one to a crystal that really has none."], "caution": "The crystal's structure or ground state is in some doubt; see the notes after the results.", "values": {"filled_shells": {"Rb 4p": {"electrons_per_atom": 6.0, "centre_eV": -12.05, "lower_mark_eV": -12.4, "upper_mark_eV": -11.9}, "Ge 4s": {"electrons_per_atom": 1.6, "centre_eV": -7.99, "lower_mark_eV": -13.3, "upper_mark_eV": -1.6}, "Ge 4p": {"electrons_per_atom": 2.3, "centre_eV": null, "lower_mark_eV": null, "upper_mark_eV": -1.5}, "V 3d": {"electrons_per_atom": 3.7, "centre_eV": -2.06, "lower_mark_eV": -4.7, "upper_mark_eV": -0.7}, "Se 4p": {"electrons_per_atom": 4.7, "centre_eV": -3.25, "lower_mark_eV": -5.3, "upper_mark_eV": -1.6}}, "shares_within_0.3_eV_of_the_valence_band_top_percent": {"Se 4p": 46, "V 3d": 17, "Ge 4s": 17, "Ge 4p": 14, "the rest": 6}, "shares_within_0.3_eV_of_the_conduction_band_bottom_percent": {"V 3d": 70, "Se 4p": 26, "Ge 4p": 1, "the rest": 3}, "shares_of_the_highest_filled_state_percent": {"Se 4p": 43, "V 3d": 21, "Ge 4s": 17, "Ge 4p": 14, "the rest": 5}, "shares_of_the_lowest_empty_state_percent": {"V 3d": 61, "Se 4p": 31, "the rest": 7}, "other_spins_edge_below_the_valence_band_top_eV": 0.15, "other_spins_edge_above_the_conduction_band_bottom_eV": 0.84, "top_and_bottom_have_opposite_spins": false}, "structure": {"cell": {"a": 8.551, "b": 3.8, "c": 10.493, "beta": 113.11}, "sites": [["Rb", "2e", 0.058, 0.25, 0.2695], ["Ge", "2e", 0.428, 0.25, 0.558], ["V", "2e", 0.5248, 0.25, 0.1324], ["Se", "2e", 0.2947, 0.25, 0.9031], ["Se", "2e", 0.6371, 0.25, 0.7933], ["Se", "2e", 0.749, 0.25, 0.4016]], "relaxed_in": "r²SCAN+rVV10", "starting_structure": "a calculated one from the Open Quantum Materials Database"}, "ground_state": {"method": "r²SCAN+rVV10", "program": "our DFT code", "energy_above_hull_meV_per_atom": 31, "magnetic_order": "ferromagnetic", "kind_of_order_is_decided_in_this_method": false}, "notes_on_the_results": {"notes": ["Part of Ge 4p lies far down, among the s bands, which pull its lower mark down to −12.9 eV, and can pull its centre too, which comes out at −4.86 eV, so neither is given as a value.", "The highest energy at which Rb 4p holds most of the states is −11.85 eV, and the next band begins 2.45 eV above that.", "The remaining notes are on the crystal's structure and ground state.", "The magnetic order is undecided, since the lowest states are too close to rank with confidence.", "Calculated moments can open a gap as narrow as this crystal's in one that is really a metal, as r²SCAN's do in TaSe₂, though a real gap may also be wider."]}, "run_times": {"this_property": ["Our DFT code, r²SCAN+rVV10 single point with density of states (12 atoms, 96 k-points, 630-point k-mesh for the density of states, spin-polarised): 1.7 min on 16 vCPUs (Intel Xeon)."]}}